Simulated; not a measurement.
{"formula": "Ir7Sn4B3", "space_group": "P6_3/m", "property": "plasma frequency and Fermi velocity", "method": {"name": "r²SCAN", "program": "The DFT code and BoltzTraP2 26.3.1", "known_error": "In our tests on 28 metals, its plasma frequencies missed the measured ones by 13% in the median and were mostly too high, most of all in the magnets Fe and FeSn, at 1.7 and 2.6 times the measured."}, "notes": ["BoltzTraP2 interpolated the bands from 3120 irreducible k-points. The sums over the Fermi surface are at 300 K, without spin–orbit coupling. The plasma frequency is Drude's, unscreened. All electrons are taken to have one mean free path λ, which isn't calculated. Correlations that make electrons heavier are left out."], "values": {"plasma_frequency_eV": 2.46, "rms_fermi_velocity_1e5_m_per_s": 2.94, "resistivity_times_mean_free_path_1e-16_ohm_m2": 28.2, "lowest_plasma_frequency_eV": 2.15, "highest_plasma_frequency_eV": 2.98, "resistivity_times_mean_free_path_along_best_axis_1e-16_ohm_m2": 20.4, "resistivity_times_mean_free_path_along_worst_axis_1e-16_ohm_m2": 34.8}, "structure": {"cell": {"a": 9.301, "c": 5.653}, "sites": [["Ir", "2b", 0, 0, 0], ["Ir", "12i", 0.1242, 0.3552, 0.0009], ["Sn", "2c", "1/3", "2/3", 0.25], ["Sn", "6h", 0.5017, 0.0916, 0.25], ["B", "6h", 0.0371, 0.8268, 0.25]], "relaxed_in": "r²SCAN", "starting_structure": "a measured one from the Crystallography Open Database"}, "ground_state": {"method": "r²SCAN", "program": "dft", "energy_above_hull_meV_per_atom": 0, "magnetic_order": "none"}, "notes_on_the_results": {"notes": ["The plasma frequency is 2.15 eV in the ab plane and 2.98 along c, with a root mean square of 2.46. On their own k-mesh, these sums have 0.41 states per eV and atom at the Fermi level.", "The resistivity times λ is 34.8 × 10⁻¹⁶ Ω m² in the ab plane and 20.4 along c, with a harmonic mean of 28.2."]}, "run_times": {"this_property": ["r²SCAN single point with band energies, 16 runs (28 atoms, 175 k-points): from 16 s (bands at 25 k-points) to 2.4 min (bands at 578 k-points) on 16 vCPUs (AMD EPYC), summing to 23 min.", "BoltzTraP2, band interpolation and Boltzmann transport, 6 runs (28 atoms): from 2 s (5 bands, 25 irreducible k-points) to 69 s (6 bands, 3,120 irreducible k-points) on 4 vCPUs (AMD EPYC), summing to 89 s.", "Together these used 6.2 vCPU-hours."]}}